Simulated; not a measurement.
{"formula": "K3CePa2O9", "space_group": "P-3m1", "property": "relaxed structure and formation energy", "method": {"name": "r²SCAN", "program": "dft", "known_error": "On compounds of Pa to Cm in our tests, with or without rVV10, it missed over 50 measured formation enthalpies by 0.07 to 0.08 eV per atom and 147 volumes by 2.2% on average. Its competing phases and elements may have used any of our builds. Put on one zero, their energies agreed within 0.13 meV per atom in nine of ten, but about one magnetic run in fifty ended in another state."}, "notes": ["A learned potential took the relaxation's first steps, and DFT finished it. No distortion of lower symmetry was looked for, except any that an order of spins or orbitals brings, so the crystal may be unstable against one.", "The values with spin–orbit coupling rest on a further run, with no atom moved. All the others leave it out. With Pa to Cm we haven't tested the coupling's effect on the formation energy against measurement, and it can differ much between functionals and between programs.", "The hull is built from a list of measured and predicted phases of these elements, in the same method. Most of those were relaxed by a learned potential and then loosely by DFT, which in a few left the potential's cell as it was.", "In our tests the cohesive energies of Th to Cm missed by up to 1 eV per atom.", "The states at the Fermi level are averaged over about 0.1 eV.", "A label such as K1 counts that element's sites, in the structure's order.", "The formation energy is relative to bcc K, fcc Ce, tetragonal Pa and O₂ molecules.", "Our list of phases has no other structure of this formula, so none was compared.", "Few compounds of Pa have been made, so a missing competing phase is likelier than usual.", "r²SCAN leaves the 4f electron of trivalent Ce at the Fermi level, which can make an insulator a metal. A partly filled 4f shell has several states in r²SCAN, and a calculation can end in one that is up to 0.1 eV per atom above the lowest.", "Protactinium has no stable isotope, so this crystal is radioactive."], "caution": "Some of these results are doubtful; see the notes after them.", "values": {"formation_energy_eV_per_atom": -3.086, "energy_above_hull_meV_per_atom": 70, "cohesive_energy_eV_per_atom": 6.08, "band_gap_eV": 0.0, "states_at_fermi_level_per_eV_per_atom": 0.54, "unenhanced_sommerfeld_coefficient_mJ_per_K2_per_mol_of_atoms": 1.27, "density_g_per_cm3": 5.77, "volume_Å3_per_atom": 16.57, "magnetic_order": "none", "formation_energy_with_spin_orbit_eV_per_atom": -3.124, "band_gap_with_spin_orbit_eV": 0.0, "states_at_fermi_level_with_spin_orbit_per_eV_per_atom": 0.28, "dimensions_of_bonding": 3, "is_polar": false, "nearest_neighbours_Å": {"Pa–O": 2.13, "Ce–O": 2.23, "K–O": 3.07}, "neighbours": {"K1": "12 O (6 at 3.07 and 6 at 3.08 Å) [KO₁₂ cuboctahedron]", "K2": "12 O (3 at 3.07, 6 at 3.08 and 3 at 3.10 Å) [KO₁₂ cuboctahedron]", "Ce": "6 O at 2.23 Å [CeO₆ octahedron]", "Pa": "6 O (3 at 2.13 and 3 at 2.18 Å) [PaO₆ octahedron]", "O1": "2 Pa at 2.18 Å (180° apart) and 4 K (2 at 3.08 and 2 at 3.10 Å)", "O2": "1 Pa at 2.13 Å, 1 Ce at 2.23 Å and 4 K (2 at 3.07 and 2 at 3.08 Å)"}, "shortest_distances_of_other_pairs_Å": {"K–Pa": 3.74, "K–Ce": 3.77}, "lowest_mixture_of_other_formulas": [{"formula": "KPaO3", "space_group": "Pm-3m", "share_of_atoms": 0.667, "formation_energy_eV_per_atom": -3.368, "structure_is_from": "the Materials Project"}, {"formula": "CeO2", "space_group": "Fm-3m", "share_of_atoms": 0.133, "formation_energy_eV_per_atom": -3.718, "structure_is_from": "the Materials Project"}, {"formula": "K2CeO3", "space_group": "C2/m", "share_of_atoms": 0.133, "formation_energy_eV_per_atom": -2.642, "structure_is_by_analogy": true}, {"formula": "KO2", "space_group": "P2_1/c", "share_of_atoms": 0.067, "formation_energy_eV_per_atom": -0.941, "structure_is_from": "the Materials Project"}], "energy_above_that_mixture_meV_per_atom": 70}, "structure": {"cell": {"a": 6.165, "c": 7.55}, "sites": [["K", "1a", 0, 0, 0], ["K", "2d", "1/3", "2/3", 0.3369], ["Ce", "1b", 0, 0, 0.5], ["Pa", "2d", "1/3", "2/3", 0.8325], ["O", "3e", 0.5, 0, 0], ["O", "6i", 0.1699, 0.8301, 0.6713]], "relaxed_in": "r²SCAN", "before_relaxation": {"source": "a calculated one from the Alexandria database", "space_group": "P-3m1", "cell": {"a": 6.211, "c": 7.606}, "sites": [["K", "1a", 0, 0, 0], ["K", "2d", "1/3", "2/3", 0.3371], ["Ce", "1b", 0, 0, 0.5], ["Pa", "2d", "1/3", "2/3", 0.8329], ["O", "3e", 0.5, 0, 0], ["O", "6i", 0.1701, 0.8299, 0.6713]]}}, "notes_on_the_results": {"notes": ["Through its 6 O, Ce shares corners with 6 Pa. Through its 6 O, Pa shares corners with 3 Ce and 3 Pa (Pa–O–Pa 180°). That count leaves out K.", "No moments survive from a start with parallel spins. The first, coarse run had moments, which died in the relaxation.", "Its Fermi level lies about 0.3 eV below a gap of about 2.3 eV, with 1 hole between them for every 15 atoms.", "Spin–orbit coupling's change in the states at the Fermi level is so large that it may come from a sharp peak in the density of states, and is then unreliable.", "By the formula's charges, its anions' p bands have holes, which r²SCAN tends to spread too far. A real crystal would probably trap those, on single anions or between two, and so have a gap."]}, "run_times": {"relaxation_and_ground_state": ["The learned potential PET-MAD, first guess at the structure, which DFT may not use (15 atoms): 10 s on 4 vCPUs (AMD EPYC).", "r²SCAN single point, 3 runs (15 atoms): from 13 s (100 k-points, light settings) to 29 s (36 k-points, spin-polarised) on 4 vCPUs (Intel Xeon), summing to 64 s.", "r²SCAN single point (15 atoms, 448 k-points): 11 s on 16 vCPUs (Intel Xeon).", "r²SCAN relaxation, 2 runs (15 atoms, 144 k-points, spin-polarised, 5 steps): 28 to 34 s each on 16 vCPUs (Intel Xeon).", "r²SCAN single point with band energies (15 atoms, 243 k-points, bands at 117 k-points): 21 s on 16 vCPUs (Intel Xeon).", "r²SCAN single point with density of states (15 atoms, 100 k-points, 800-point k-mesh for the density of states): 16 s on 16 vCPUs (Intel Xeon).", "r²SCAN+SOC single point with density of states (15 atoms, 100 k-points, 800-point k-mesh for the density of states): 43 s on 16 vCPUs (Intel Xeon).", "Together these used 46 vCPU-minutes."]}}